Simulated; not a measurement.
{"material": "amorphous Nb₀.₇Ti₀.₃O₂.₃₅ on InGaAs₂", "family": "amorphous insulators on silicon, germanium and other cubic channels", "design": {"channel": "InGaAs2", "host": "Nb", "guest": "Ti", "share": 0.3, "nitrogen": 0}, "what": "one cell of amorphous Nb₀.₇Ti₀.₃O₂.₃₅", "formula": "Nb22Ti9O73", "method": "Quenched from the melt with the learned potential PET-MAD, which also gave the vibrations, and relaxed with its cell in r²SCAN (our DFT code). The gap with vibrations is from one snapshot, so its difference from the gap at rest is noisy. A gap is at Γ. It passes over one filled level for every 20 anions, and up to as many empty ones that are spread over fewer than ten atoms. The optical permittivity is from r²SCAN in VASP.", "check_against_measurements": {"summary": "This method failed its check, against internal photoemission from one group on 12 channels and photoemission from seven groups on silicon. Between channels, a change in the insulator's conduction edge over the channel's valence edge was 0.68 eV off (root mean square), where 0.5 was allowed and predicting no change gives 0.70. A change of insulator was 0.69 eV off for electrons, against 0.64, and 0.87 for holes, against 0.92. Without silica, both were about twice as far off as predicting no change. Against internal photoemission, the conduction edges of insulators other than silica lay 0.5 eV too low on silicon, on average, and 0.5 eV too high on germanium. Barriers for holes were 0.7 eV too high on average, and Al₂O₃'s and HfO₂'s on silicon 0.9 to 2.3 eV too high. Nine of the alloy channels weren't compared, SiGe among them. The channel's gap, which the barrier for electrons subtracts, is unchecked, as are the density, the permittivity and the bonds.", "properties": {}}, "caveats": ["By our own rule, a cell is partly crystallised if its cations' strongest Bragg peak is over half a perfect crystal's. Glassy ones have 0.15 to 0.4 of it, and some lie between.", "The hybrid's gaps of these glasses can miss those of real films by about 2 eV either way. Silica's is 9.9 eV against a measured 8.9 (Afanas'ev and Stesmans, 2000)."], "quench_ps": 13.8, "partly_crystallised": false, "density_g_cm3": 3.461, "optical_permittivity_zz": 4.027, "gap_ev": {"r2scan": 3.458, "hse06": 4.5, "dielectric_dependent_pbe0": 5.246, "dielectric_dependent_pbe0_with_vibrations": 5.012}, "cations": {"Nb": {"anions_around": 5.5, "median_bond_angstrom": 1.941}, "Ti": {"anions_around": 4.889, "median_bond_angstrom": 1.873}}, "largest_force_left_ev_angstrom": 0.052, "structure_from_learned_potential": {"lattice_angstrom": [[12.181, 0.0, 0.0], [0.0, 12.181, 0.0], [0.0, 0.0, 12.181]], "sites_fractional": [["O", 0.305, 0.4054, 0.5656], ["O", 0.2, 0.1193, 0.1293], ["Nb", 0.5444, 0.2185, 0.852], ["O", 0.2734, 0.6732, 0.0219], ["Nb", 0.1776, 0.4241, 0.6466], ["O", 0.8492, 0.2362, 0.0993], ["O", 0.7825, 0.6097, 0.1279], ["O", 0.9398, 0.6654, 0.7737], ["O", 0.1018, 0.1876, 0.4942], ["O", 0.3066, 0.7965, 0.3506], ["O", 0.3932, 0.197, 0.3648], ["O", 0.7461, 0.0896, 0.4514], ["Ti", 0.2584, 0.6926, 0.4503], ["O", 0.0155, 0.0395, 0.9772], ["O", 0.1116, 0.6634, 0.4472], ["Nb", 0.8635, 0.0215, 0.0635], ["Nb", 0.0769, 0.3128, 0.3868], ["O", 0.0232, 0.0468, 0.7007], ["Ti", 0.4442, 0.0509, 0.3628], ["O", 0.7348, 0.653, 0.6841], ["Nb", 0.7411, 0.3038, 0.0161], ["O", 0.5702, 0.6587, 0.0599], ["Nb", 0.6948, 0.1627, 0.5842], ["Nb", 0.4416, 0.7975, 0.2751], ["O", 0.3924, 0.262, 0.1285], ["Ti", 0.8881, 0.326, 0.2416], ["O", 0.2657, 0.6809, 0.7965], ["O", 0.2568, 0.0738, 0.6618], ["O", 0.6534, 0.2433, 0.7453], ["O", 0.3146, 0.5731, 0.3848], ["O", 0.7472, 0.4547, 0.6845], ["O", 0.0886, 0.6322, 0.1624], ["O", 0.81, 0.0751, 0.9292], ["Nb", 0.2585, 0.5278, 0.9138], ["O", 0.7832, 0.0567, 0.6859], ["O", 0.153, 0.8596, 0.0918], ["Ti", 0.863, 0.567, 0.6744], ["Nb", 0.1216, 0.7102, 0.0405], ["O", 0.9482, 0.4365, 0.7242], ["O", 0.1285, 0.5696, 0.6647], ["O", 0.1139, 0.4601, 0.3394], ["Nb", 0.8875, 0.0458, 0.7879], ["Nb", 0.4622, 0.3478, 0.5528], ["O", 0.4076, 0.9031, 0.7034], ["Nb", 0.309, 0.1895, 0.2323], ["O", 0.8534, 0.8799, 0.0297], ["O", 0.2602, 0.4112, 0.0177], ["Nb", 0.1045, 0.0064, 0.0953], ["O", 0.4138, 0.5415, 0.9609], ["O", 0.399, 0.0153, 0.5017], ["O", 0.925, 0.6165, 0.3088], ["O", 0.5063, 0.6621, 0.31], ["Ti", 0.4374, 0.5245, 0.3176], ["Nb", 0.3896, 0.7522, 0.724], ["O", 0.4832, 0.4215, 0.4135], ["O", 0.7645, 0.6874, 0.9235], ["O", 0.1155, 0.5819, 0.9248], ["O", 0.4654, 0.3317, 0.9158], ["O", 0.7481, 0.2722, 0.2842], ["Ti", 0.404, 0.397, 0.0492], ["O", 0.4274, 0.4746, 0.1786], ["O", 0.6314, 0.1976, 0.981], ["O", 0.0659, 0.7858, 0.8945], ["Ti", 0.4319, 0.6969, 0.0077], ["Nb", 0.8457, 0.3276, 0.7389], ["O", 0.2612, 0.4473, 0.7864], ["O", 0.4198, 0.801, 0.126], ["O", 0.9266, 0.3941, 0.374], ["O", 0.1398, 0.2783, 0.707], ["O", 0.3453, 0.0317, 0.256], ["Nb", 0.8919, 0.7619, 0.9026], ["O", 0.9248, 0.4414, 0.1504], ["Nb", 0.127, 0.1423, 0.64], ["Nb", 0.7142, 0.1266, 0.3046], ["O", 0.953, 0.6875, 0.0318], ["Nb", 0.6232, 0.554, 0.7241], ["O", 0.5694, 0.1183, 0.293], ["Nb", 0.4235, 0.0534, 0.6485], ["O", 0.46, 0.1022, 0.814], ["O", 0.6726, 0.4273, 0.0684], ["O", 0.0744, 0.4035, 0.5285], ["Ti", 0.927, 0.5896, 0.1585], ["O", 0.6277, 0.5337, 0.8688], ["O", 0.1129, 0.8071, 0.6631], ["Ti", 0.6854, 0.5853, 0.0187], ["O", 0.984, 0.0108, 0.1832], ["O", 0.4183, 0.2198, 0.6289], ["O", 0.5988, 0.2618, 0.5188], ["O", 0.9199, 0.2074, 0.7959], ["O", 0.795, 0.3625, 0.8901], ["O", 0.9933, 0.2298, 0.2795], ["O", 0.7623, 0.039, 0.1861], ["Nb", 0.106, 0.703, 0.7569], ["O", 0.4436, 0.764, 0.8814], ["O", 0.5089, 0.6628, 0.6941], ["Nb", 0.0094, 0.5509, 0.4152], ["O", 0.5217, 0.9108, 0.3303], ["O", 0.5241, 0.4399, 0.6533], ["O", 0.8785, 0.8918, 0.8155], ["O", 0.2029, 0.2763, 0.3007], ["O", 0.8198, 0.2577, 0.6008], ["O", 0.576, 0.063, 0.6221], ["O", 0.324, 0.721, 0.5812], ["O", 0.912, 0.5741, 0.5388]]}, "structure_after_r2scan": {"lattice_angstrom": [[12.575, -0.295, 0.021], [-0.295, 11.614, -0.226], [0.021, -0.226, 11.979]], "sites_fractional": [["O", 0.3166, 0.3852, 0.5638], ["O", 0.2046, 0.0972, 0.1805], ["Nb", 0.5337, 0.2271, 0.8353], ["O", 0.2656, 0.6769, 0.0357], ["Nb", 0.1863, 0.4186, 0.6369], ["O", 0.8332, 0.2082, 0.0909], ["O", 0.7752, 0.6275, 0.1292], ["O", 0.9505, 0.659, 0.7663], ["O", 0.1042, 0.1784, 0.4666], ["O", 0.3157, 0.8257, 0.3753], ["O", 0.3997, 0.2271, 0.3924], ["O", 0.6947, 0.0519, 0.4548], ["Ti", 0.2617, 0.7032, 0.4529], ["O", 0.0132, 0.0636, 0.008], ["O", 0.1165, 0.6738, 0.4406], ["Nb", 0.8514, 0.0284, 0.058], ["Nb", 0.0953, 0.3152, 0.3599], ["O", 0.0137, 0.0428, 0.6701], ["Ti", 0.4845, 0.102, 0.3968], ["O", 0.7444, 0.666, 0.6775], ["Nb", 0.7463, 0.3208, 0.0172], ["O", 0.5649, 0.6773, 0.0606], ["Nb", 0.679, 0.1369, 0.5929], ["Nb", 0.4425, 0.8481, 0.2884], ["O", 0.3959, 0.2552, 0.1331], ["Ti", 0.8959, 0.2919, 0.2352], ["O", 0.2669, 0.6742, 0.8057], ["O", 0.2578, 0.0835, 0.6426], ["O", 0.6622, 0.2462, 0.7387], ["O", 0.3122, 0.579, 0.3786], ["O", 0.7438, 0.4581, 0.6813], ["O", 0.0698, 0.6206, 0.1661], ["O", 0.8098, 0.0498, 0.9117], ["Nb", 0.2566, 0.5212, 0.9174], ["O", 0.7752, 0.0256, 0.6649], ["O", 0.115, 0.8609, 0.1132], ["Ti", 0.864, 0.5679, 0.6644], ["Nb", 0.1151, 0.7022, 0.0493], ["O", 0.9361, 0.4305, 0.7048], ["O", 0.1349, 0.5633, 0.665], ["O", 0.1142, 0.4685, 0.3121], ["Nb", 0.8817, 0.0333, 0.7644], ["Nb", 0.465, 0.3476, 0.5366], ["O", 0.3844, 0.9047, 0.7152], ["Nb", 0.3239, 0.182, 0.2443], ["O", 0.8752, 0.8734, 0.0208], ["O", 0.2639, 0.4002, 0.021], ["Nb", 0.0758, 0.0144, 0.1332], ["O", 0.4065, 0.5476, 0.9663], ["O", 0.4279, 0.0285, 0.5156], ["O", 0.9181, 0.6099, 0.3066], ["O", 0.4965, 0.7031, 0.3184], ["Ti", 0.4412, 0.5515, 0.3218], ["Nb", 0.3885, 0.7484, 0.7333], ["O", 0.4939, 0.449, 0.419], ["O", 0.7663, 0.6869, 0.9182], ["O", 0.1177, 0.567, 0.9267], ["O", 0.4666, 0.3361, 0.9228], ["O", 0.8035, 0.1899, 0.3056], ["Ti", 0.4036, 0.3988, 0.0537], ["O", 0.4326, 0.4901, 0.1829], ["O", 0.6404, 0.2195, 0.9576], ["O", 0.0724, 0.7822, 0.9039], ["Ti", 0.4259, 0.7086, 0.0204], ["Nb", 0.8293, 0.3215, 0.7288], ["O", 0.2615, 0.4372, 0.7835], ["O", 0.4161, 0.8246, 0.1401], ["O", 0.9391, 0.3766, 0.3609], ["O", 0.1225, 0.2746, 0.6878], ["O", 0.3871, 0.0391, 0.2842], ["Nb", 0.8978, 0.7566, 0.9049], ["O", 0.8706, 0.4202, 0.1403], ["Nb", 0.1236, 0.133, 0.612], ["Nb", 0.6962, 0.0747, 0.296], ["O", 0.952, 0.6564, 0.0188], ["Nb", 0.6284, 0.5688, 0.7173], ["O", 0.5867, 0.166, 0.2826], ["Nb", 0.413, 0.0626, 0.6719], ["O", 0.4526, 0.0941, 0.8411], ["O", 0.6593, 0.4404, 0.0626], ["O", 0.0957, 0.4095, 0.5069], ["Ti", 0.9046, 0.5785, 0.1526], ["O", 0.6192, 0.5422, 0.8631], ["O", 0.1309, 0.811, 0.6722], ["Ti", 0.674, 0.5978, 0.0172], ["O", 0.9478, 0.0069, 0.204], ["O", 0.4413, 0.2326, 0.6846], ["O", 0.5678, 0.2244, 0.5099], ["O", 0.9055, 0.2007, 0.7845], ["O", 0.8046, 0.3764, 0.8917], ["O", 0.0265, 0.2306, 0.2332], ["O", 0.7317, 0.0019, 0.1555], ["Nb", 0.1119, 0.7013, 0.7627], ["O", 0.4376, 0.775, 0.8929], ["O", 0.5147, 0.6762, 0.6984], ["Nb", 0.0146, 0.5542, 0.4029], ["O", 0.5587, 0.9493, 0.3258], ["O", 0.5363, 0.4451, 0.637], ["O", 0.9005, 0.8803, 0.7999], ["O", 0.2324, 0.2938, 0.3048], ["O", 0.8019, 0.2427, 0.587], ["O", 0.5684, 0.0522, 0.6653], ["O", 0.3252, 0.7046, 0.5882], ["O", 0.9208, 0.5707, 0.5289]]}, "run_times": ["r²SCAN and HSE06 on the channel's crystal in our DFT code (8 atoms): 279 s on 16 vCPUs (AMD EPYC).", "melt, quench and vibrations of the glass with PET-MAD, 6 runs (104 atoms): 1,770 to 3,631 s each on 4 vCPUs (AMD EPYC).", "r²SCAN relaxation of the glass in our DFT code, 6 runs (104 atoms): 393 to 1,127 s each on 16 vCPUs (AMD EPYC, Intel Xeon).", "levels of the glass in our DFT code, once with HSE06 and twice with dielectric-dependent PBE0, 6 runs (104 atoms): 400 to 1,163 s each on 16 vCPUs (AMD EPYC, Intel Xeon).", "melt and quench of the insulator on the channel with PET-MAD, 10 runs (234 atoms): 560 to 1,214 s each on 16 vCPUs (AMD EPYC, Intel Xeon).", "r²SCAN relaxation of the stack in our DFT code, 10 runs (234 atoms): 339 to 1,040 s each on 16 vCPUs (AMD EPYC, Intel Xeon)."]}